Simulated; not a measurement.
{"material": "amorphous Hf₂Lu₂O₇ on GaN", "family": "amorphous insulators on GaN and silicon carbide", "design": {"channel": "GaN", "host": "Hf", "guest": "Lu", "share": 0.5, "nitrogen": 0}, "what": "one cell of amorphous Hf₂Lu₂O₇", "formula": "Hf18Lu18O63", "method": "Quenched from the melt with the learned potential PET-MAD, which also gave the vibrations, and relaxed with its cell in r²SCAN (our DFT code). The gap with vibrations is from one snapshot, so its difference from the gap at rest is noisy. A gap is at Γ. It passes over one filled level for every 20 anions, and up to as many empty ones that are spread over fewer than ten atoms. The optical permittivity is from r²SCAN in VASP.", "check_against_measurements": {"summary": "Barriers for holes were compared with 18 photoemission values from three groups, mostly of simple oxides on GaN. A change of insulator within one group's values was 0.63 eV off, against 1.03 eV for predicting no change, but among the metal oxides alone it was hardly better than predicting no change. Barriers for electrons failed the same check (1.6 eV off, no better than no change), and oxynitrides, the interface's own dipole and the other properties are unchecked.", "properties": {"barrier for holes": {"bar": "missed, with an error in a change of 0.63 eV, where 0.5 was allowed and predicting no change gives 1.03", "least_change_taken_as_resolved": "0.65 eV"}}, "failed": {"barrier for electrons": "an error in a change of 1.63 eV, against a bar of 0.50 and 1.60 for predicting no change"}}, "known_limit": "Against 12 measured cases on GaN and SiC, ten of this method's conduction edges were within about 0.8 eV, as often high as low. MgO's was about 3 eV too low, and that of an oxide of Al and Ti 1.5 eV too high. So a change in the barrier for electrons between insulators was no better than predicting none.", "caveats": ["By our own rule, a cell is partly crystallised if its cations' strongest Bragg peak is over half a perfect crystal's. Glassy ones have 0.15 to 0.4 of it, and some lie between.", "The hybrid's gaps of these glasses can miss those of real films by about 2 eV either way. Silica's is 9.9 eV against a measured 8.9 (Afanas'ev and Stesmans, 2000), and MgO's barriers on GaN are 2.3 eV for holes and 0.1 for electrons, against a measured 1.2 and 2.8 (Supardan and colleagues, 2019)."], "quench_ps": 14.1, "partly_crystallised": false, "density_g_cm3": 8.856, "optical_permittivity_zz": 3.8, "gap_ev": {"r2scan": 4.28, "hse06": 5.421, "dielectric_dependent_pbe0": 6.283, "dielectric_dependent_pbe0_with_vibrations": 5.995}, "cations": {"Hf": {"anions_around": 5.944, "median_bond_angstrom": 2.077}, "Lu": {"anions_around": 6.333, "median_bond_angstrom": 2.243}}, "largest_force_left_ev_angstrom": 0.017, "structure_from_learned_potential": {"lattice_angstrom": [[11.169, 0.0, 0.0], [0.0, 11.169, 0.0], [0.0, 0.0, 11.169]], "sites_fractional": [["Hf", 0.0442, 0.2517, 0.3017], ["Hf", 0.5744, 0.7905, 0.9684], ["Hf", 0.3192, 0.0159, 0.9497], ["Lu", 0.2635, 0.4922, 0.3835], ["Lu", 0.9056, 0.5719, 0.3434], ["O", 0.9058, 0.363, 0.3495], ["O", 0.3053, 0.4336, 0.5828], ["Hf", 0.642, 0.57, 0.8037], ["O", 0.3715, 0.3471, 0.999], ["O", 0.3132, 0.6325, 0.237], ["O", 0.2604, 0.4169, 0.1916], ["O", 0.1326, 0.8688, 0.2837], ["O", 0.2144, 0.1741, 0.6061], ["Hf", 0.4826, 0.3709, 0.5722], ["O", 0.724, 0.1992, 0.3879], ["O", 0.4682, 0.1118, 0.322], ["O", 0.5227, 0.5452, 0.6505], ["O", 0.1482, 0.3281, 0.4336], ["Lu", 0.188, 0.726, 0.8808], ["O", 0.9055, 0.0688, 0.0767], ["Lu", 0.5466, 0.267, 0.024], ["O", 0.6731, 0.9106, 0.0838], ["Hf", 0.6664, 0.8507, 0.6886], ["O", 0.6216, 0.416, 0.4487], ["Lu", 0.4405, 0.5405, 0.1134], ["O", 0.6577, 0.948, 0.3109], ["Lu", 0.65, 0.6041, 0.5091], ["Lu", 0.5276, 0.1448, 0.7245], ["O", 0.0892, 0.5495, 0.3007], ["O", 0.5434, 0.7858, 0.5578], ["O", 0.8394, 0.8997, 0.652], ["O", 0.0686, 0.2663, 0.1221], ["O", 0.4483, 0.3268, 0.7526], ["O", 0.573, 0.697, 0.1258], ["O", 0.8537, 0.0909, 0.829], ["Lu", 0.9031, 0.6596, 0.9919], ["Lu", 0.2938, 0.7892, 0.3419], ["O", 0.4039, 0.3533, 0.3953], ["O", 0.779, 0.4555, 0.8131], ["O", 0.649, 0.206, 0.875], ["Lu", 0.9936, 0.8874, 0.4037], ["O", 0.2069, 0.1522, 0.9734], ["O", 0.5539, 0.3945, 0.1622], ["O", 0.275, 0.5761, 0.991], ["Hf", 0.7864, 0.2747, 0.7814], ["Hf", 0.15, 0.5602, 0.1319], ["Lu", 0.0422, 0.8939, 0.1155], ["O", 0.2996, 0.6029, 0.7669], ["Hf", 0.3526, 0.4465, 0.8477], ["O", 0.9659, 0.1008, 0.3459], ["O", 0.9456, 0.2983, 0.8632], ["Hf", 0.2548, 0.2527, 0.1158], ["O", 0.6117, 0.0059, 0.6228], ["O", 0.7369, 0.6735, 0.6704], ["O", 0.9742, 0.7097, 0.4687], ["O", 0.0679, 0.9682, 0.5617], ["O", 0.4714, 0.192, 0.55], ["Lu", 0.3122, 0.1728, 0.4314], ["Lu", 0.5198, 0.9695, 0.4562], ["Lu", 0.0227, 0.1569, 0.9474], ["O", 0.0161, 0.6543, 0.816], ["O", 0.8225, 0.5105, 0.5164], ["O", 0.0262, 0.4623, 0.6487], ["O", 0.7297, 0.6943, 0.3731], ["O", 0.6396, 0.1499, 0.1521], ["Hf", 0.7227, 0.7785, 0.2236], ["Lu", 0.9283, 0.6319, 0.6322], ["Hf", 0.7942, 0.9815, 0.9605], ["O", 0.083, 0.0479, 0.7796], ["O", 0.4408, 0.8819, 0.2879], ["O", 0.1873, 0.9032, 0.975], ["O", 0.4429, 0.9034, 0.0249], ["O", 0.9068, 0.8531, 0.9692], ["O", 0.8848, 0.2148, 0.6199], ["O", 0.3677, 0.0482, 0.7825], ["O", 0.3265, 0.9754, 0.5037], ["O", 0.7198, 0.681, 0.9228], ["O", 0.8785, 0.8858, 0.245], ["Hf", 0.3894, 0.7039, 0.6505], ["Hf", 0.2249, 0.9976, 0.6556], ["Hf", 0.5182, 0.0025, 0.1799], ["Lu", 0.5668, 0.2799, 0.3114], ["O", 0.8428, 0.6538, 0.1719], ["O", 0.1922, 0.3679, 0.8045], ["O", 0.0155, 0.5007, 0.0288], ["O", 0.0828, 0.7176, 0.0662], ["O", 0.4102, 0.1265, 0.0782], ["O", 0.5268, 0.7416, 0.7944], ["Hf", 0.7897, 0.3253, 0.4931], ["Hf", 0.9417, 0.0443, 0.6701], ["O", 0.2696, 0.8276, 0.7191], ["Hf", 0.1606, 0.3455, 0.6205], ["O", 0.2166, 0.1659, 0.268], ["Lu", 0.0334, 0.4587, 0.8451], ["Lu", 0.7957, 0.0735, 0.2542], ["O", 0.668, 0.3015, 0.6438], ["O", 0.3192, 0.6663, 0.4898], ["O", 0.6551, 0.923, 0.8554], ["O", 0.5153, 0.5196, 0.9214]]}, "structure_after_r2scan": {"lattice_angstrom": [[11.111, 0.268, -0.083], [0.268, 11.043, -0.05], [-0.083, -0.05, 11.271]], "sites_fractional": [["Hf", 0.0467, 0.2466, 0.2979], ["Hf", 0.571, 0.7956, 0.9649], ["Hf", 0.3122, 0.0245, 0.943], ["Lu", 0.2613, 0.4961, 0.3836], ["Lu", 0.9021, 0.5673, 0.3417], ["O", 0.9051, 0.36, 0.3504], ["O", 0.305, 0.4365, 0.5832], ["Hf", 0.6453, 0.5623, 0.8053], ["O", 0.3694, 0.3562, 0.0041], ["O", 0.3196, 0.6317, 0.243], ["O", 0.2515, 0.4176, 0.1932], ["O", 0.1333, 0.8602, 0.2837], ["O", 0.2153, 0.1755, 0.6043], ["Hf", 0.4843, 0.367, 0.5768], ["O", 0.7269, 0.1997, 0.3899], ["O", 0.4707, 0.1163, 0.3203], ["O", 0.5224, 0.5427, 0.6532], ["O", 0.1502, 0.3286, 0.4312], ["Lu", 0.1835, 0.7303, 0.8797], ["O", 0.8976, 0.0757, 0.0825], ["Lu", 0.5468, 0.2735, 0.0218], ["O", 0.6622, 0.91, 0.0835], ["Hf", 0.67, 0.846, 0.6946], ["O", 0.6199, 0.4133, 0.4536], ["Lu", 0.4461, 0.5497, 0.1115], ["O", 0.6592, 0.9487, 0.3118], ["Lu", 0.6457, 0.6032, 0.5097], ["Lu", 0.5312, 0.1347, 0.7301], ["O", 0.0873, 0.5608, 0.2967], ["O", 0.5439, 0.7886, 0.5628], ["O", 0.8499, 0.8735, 0.6612], ["O", 0.0652, 0.2552, 0.12], ["O", 0.4506, 0.3212, 0.7565], ["O", 0.5744, 0.6963, 0.117], ["O", 0.8575, 0.0775, 0.829], ["Lu", 0.9025, 0.6709, 0.9886], ["Lu", 0.3027, 0.7957, 0.3477], ["O", 0.4048, 0.3525, 0.3991], ["O", 0.7914, 0.4485, 0.819], ["O", 0.66, 0.1948, 0.8821], ["Lu", 0.9959, 0.8805, 0.4026], ["O", 0.2132, 0.1781, 0.9531], ["O", 0.5573, 0.3966, 0.164], ["O", 0.2822, 0.5893, 0.9946], ["Hf", 0.7926, 0.2648, 0.7819], ["Hf", 0.1522, 0.5717, 0.1322], ["Lu", 0.0301, 0.9013, 0.122], ["O", 0.3023, 0.6072, 0.7704], ["Hf", 0.3524, 0.4471, 0.8501], ["O", 0.9739, 0.0954, 0.3394], ["O", 0.9565, 0.28, 0.8577], ["Hf", 0.2515, 0.2569, 0.1119], ["O", 0.6303, 0.0047, 0.6199], ["O", 0.7336, 0.6648, 0.6729], ["O", 0.9654, 0.706, 0.4666], ["O", 0.0697, 0.9617, 0.5585], ["O", 0.4742, 0.1842, 0.5541], ["Lu", 0.3126, 0.1777, 0.43], ["Lu", 0.5282, 0.9741, 0.4571], ["Lu", 0.031, 0.1349, 0.9485], ["O", 0.0151, 0.6563, 0.8166], ["O", 0.8209, 0.5097, 0.5158], ["O", 0.0182, 0.4604, 0.6477], ["O", 0.7136, 0.6809, 0.3621], ["O", 0.641, 0.1446, 0.1444], ["Hf", 0.7181, 0.777, 0.2214], ["Lu", 0.9247, 0.64, 0.6329], ["Hf", 0.7728, 0.0067, 0.9692], ["O", 0.0893, 0.0394, 0.7728], ["O", 0.4479, 0.8805, 0.2846], ["O", 0.1637, 0.9417, 0.9842], ["O", 0.4294, 0.9012, 0.0228], ["O", 0.8854, 0.8655, 0.9787], ["O", 0.8827, 0.2011, 0.6208], ["O", 0.371, 0.0448, 0.7785], ["O", 0.3297, 0.9711, 0.4967], ["O", 0.7189, 0.68, 0.9183], ["O", 0.8751, 0.8832, 0.25], ["Hf", 0.3908, 0.7038, 0.655], ["Hf", 0.2285, 0.9982, 0.6481], ["Hf", 0.5127, 0.0035, 0.1788], ["Lu", 0.5664, 0.2836, 0.312], ["O", 0.8469, 0.6558, 0.1691], ["O", 0.1932, 0.3797, 0.8004], ["O", 0.0254, 0.5055, 0.026], ["O", 0.0838, 0.7297, 0.0562], ["O", 0.4079, 0.1293, 0.0723], ["O", 0.5264, 0.74, 0.7944], ["Hf", 0.7924, 0.3245, 0.4968], ["Hf", 0.9418, 0.027, 0.6732], ["O", 0.269, 0.8314, 0.7261], ["Hf", 0.1625, 0.3505, 0.6202], ["O", 0.2237, 0.1655, 0.2632], ["Lu", 0.0203, 0.4516, 0.8451], ["Lu", 0.7954, 0.0729, 0.2578], ["O", 0.6699, 0.3054, 0.6497], ["O", 0.3214, 0.6688, 0.493], ["O", 0.6441, 0.9319, 0.8544], ["O", 0.5251, 0.5048, 0.921]]}, "run_times": ["r²SCAN and HSE06 on the channel's crystal in our DFT code (4 atoms): 11 s on 16 vCPUs (Intel Xeon).", "melt, quench and vibrations of the glass with PET-MAD, 6 runs (99 atoms): 1,200 to 2,535 s each on 4 vCPUs (AMD EPYC, Intel Xeon).", "r²SCAN relaxation of the glass in our DFT code, 6 runs (99 atoms): 207 to 644 s each on 16 vCPUs (AMD EPYC, Intel Xeon).", "levels of the glass in our DFT code, once with HSE06 and twice with dielectric-dependent PBE0, 6 runs (99 atoms): 538 to 1,775 s each on 16 vCPUs (AMD EPYC, Intel Xeon).", "melt and quench of the insulator on the channel with PET-MAD, 10 runs (287 atoms): 1,375 to 1,988 s each on 16 vCPUs (AMD EPYC).", "r²SCAN relaxation of the stack in our DFT code, 10 runs (377 atoms): 572 to 1,233 s each on 16 vCPUs (AMD EPYC, Intel Xeon)."]}